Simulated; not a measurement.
{"formula": "La3Zn2Ga", "space_group": "P4/mmm", "property": "a calculation that gave no result", "of": {"calculation": "magnetocrystalline anisotropy", "settings": {"functional": "r2SCAN", "self-consistent": false}}, "method": {"name": "magnetocrystalline anisotropy, for the crystal as relaxed in r²SCAN", "program": "dft"}, "caution": "The crystal's structure or ground state is in some doubt; see the notes after the results.", "structure": {"cell": {"a": 3.737, "c": 11.428}, "sites": [["La", "1a", 0, 0, 0], ["La", "2g", 0, 0, 0.334], ["Zn", "2h", 0.5, 0.5, 0.1632], ["Ga", "1d", 0.5, 0.5, 0.5]], "relaxed_in": "r²SCAN", "starting_structure": "a calculated one from the Alexandria database"}, "ground_state": {"method": "r²SCAN", "program": "dft", "energy_above_hull_meV_per_atom": 32, "magnetic_order": "ferromagnetic", "kind_of_order_is_decided_in_this_method": false}, "notes_on_the_results": {"notes": ["The anisotropy is not settled, since the spins' response to spin–orbit coupling could not be solved.", "The remaining notes are on the crystal's structure and ground state.", "The magnetic order is undecided, since a rougher run with opposed spins, which are slight within the atomic spheres, ended near or below parallel spins and wasn't followed up. DFT often gives a metal weak moments that the real one lacks, so this one's may not be real."]}, "run_times": {"this_calculation": ["r²SCAN single point with force-theorem magnetic anisotropy, stopped by an error (6 atoms, 288 k-points, spin-polarised): 22 s on 16 vCPUs (AMD EPYC)."]}}